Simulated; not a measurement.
{"material": "GaN with Sc on 16.7% of the cation sites, with the dopants in quasi-random arrangement 4, stress-free", "wanted": "its permittivity, stiffness and piezoelectric constants", "series": ["GaN with 8 Sc on cation sites, in a cell of 48 formula units, stress-free: the dopants' arrangement changes", "GaN with n Sc on cation sites, in a cell of 48 formula units, with the dopants in quasi-random arrangement 4, stress-free: the number n changes"], "method": "Plane-wave PAW DFT in our DFT code, at 0 K, in a neutral periodic cell of 48 formula units, Ga40Sc8N48, with a smooth cutoff centred at 570 eV (510 in HSE06). Structures were searched with the learned potential PET-MAD, and relaxed on the forces of r²SCAN+rVV10. The cations are in one fixed quasi-random arrangement. The cell's a and c are relaxed, and it keeps its hexagonal shape. Values in r²SCAN, PBEsol, LDA and HSE06 are each relaxed again in that functional, on its own lattice. Gaps are between the last filled and the first empty level on four k-points that include Γ, after a search for lower electronic states. Optical permittivities and Born charges are by perturbation theory, on k-points that our DFT code refines. The ions' harmonic response, the stiffness and the Berry phases are by finite differences on a shifted 2×2×2 k-mesh, and in HSE06 on those four points.", "definitions": "Permittivities are relative and at fixed strain, stiffnesses are at fixed field, and piezoelectric constants are the proper ones. All are those of one domain, with no part from moving walls, hopping defects or a change of phase. Axis 3 is c, from a cation to the anion that it bonds along c, and the tensors are averaged about it. d33f = e33/C33 and e31f = e31 − e33·C13/C33 are a clamped film's, kt² = e33²/(e33² + ε₀·ε33·C33), and the sound speed is the longitudinal one at open circuit. The effective polar frequency is that at which one vibration with all the Born charges' strength would give the ions' part of the permittivity. The shifts are means along axis 3, for a field or a strain along it, and linearity is tested only there. Coordinations are Hoppe's effective ones.", "known_errors": ["Mean errors of r²SCAN+rVV10 against measurements at room temperature, with marks that were set beforehand: undoped wurtzites' stiffness, 5% on 15 values (mark 10%); undoped wurtzites' piezoelectric constants, 17% on 6 values (mark 20%); undoped wurtzites' static permittivity, 8% on 5 values (mark 15%); d33 in wurtzite alloys other than AlScN, 57% on 4 values (mark 30%), which misses; their gain in d33, 37% on 6 changes with doping (mark 50%); wurtzites' optical permittivity, 12% on 11 values (mark 10%) and 37% on 5 changes with doping (mark 50%), which misses.", "For GaN alone, the sizes were off by these amounts: static permittivity +0 to +1% (2 values); stiffness −2 to +5% (5 values); optical permittivity +1% (1 value).", "Most alloys' measured values are films' or resonators', and laboratories differ by up to about half, so that error may not all be the method's. Strained films, GaN's piezoelectric constants and hosts other than AlN, GaN and ZnO weren't checked against measurements.", "Against denser k-meshes, in three alloys, the semilocal permittivities, stiffnesses and e33 moved by 0.2% at most, and the shears' e by under 2%.", "In 8 polar cells VASP, along our DFT code's patterns of shifts, differed on average by 12.6% in the ions' part of ε33, 1.2% in e33 and 0.3% in C33.", "In 12 nitride alloys, the standard deviation between two or three quasi-random arrangements was 0 to 8% in e33, 1 to 12% in d33f and 0 to 5% in ε33."], "phases": {"wurtzite": {"static_permittivity_33": {"r²SCAN+rVV10": 11.7, "r²SCAN": 11.79, "PBEsol": 12.37, "LDA": 11.94, "HSE06": 11.39}, "static_permittivity_11": {"r²SCAN+rVV10": 10.11, "r²SCAN": 10.18, "PBEsol": 10.69, "LDA": 10.34, "HSE06": 9.79}, "optical_permittivity_33": {"r²SCAN+rVV10": 5.77, "r²SCAN": 5.75, "PBEsol": 6.27, "LDA": 6.12, "HSE06": 5.4}, "optical_permittivity_11": {"r²SCAN+rVV10": 5.59, "r²SCAN": 5.57, "PBEsol": 6.05, "LDA": 5.92, "HSE06": 5.24}, "e33_C_per_m2": {"r²SCAN+rVV10": 1.2, "r²SCAN": 1.12, "PBEsol": 1.15, "LDA": 1.23, "HSE06": 1.16}, "e31_C_per_m2": {"r²SCAN+rVV10": -0.5, "r²SCAN": -0.46, "PBEsol": -0.48, "LDA": -0.52, "HSE06": -0.47}, "e15_C_per_m2": {"r²SCAN+rVV10": -0.28, "r²SCAN": -0.26, "PBEsol": -0.27, "LDA": -0.3, "HSE06": -0.27}, "d33_pm_per_V": {"r²SCAN+rVV10": 5.8, "r²SCAN": 5.4, "PBEsol": 5.9, "LDA": 6.1, "HSE06": 5.5}, "d31_pm_per_V": {"r²SCAN+rVV10": -2.6, "r²SCAN": -2.4, "PBEsol": -2.6, "LDA": -2.7, "HSE06": -2.4}, "d15_pm_per_V": {"r²SCAN+rVV10": -3.4, "r²SCAN": -3.0, "PBEsol": -3.4, "LDA": -3.6, "HSE06": -3.0}, "d33f_pm_per_V": {"r²SCAN+rVV10": 3.91, "r²SCAN": 3.67, "PBEsol": 3.93, "LDA": 3.97, "HSE06": 3.74}, "e31f_C_per_m2": {"r²SCAN+rVV10": -0.95, "r²SCAN": -0.87, "PBEsol": -0.92, "LDA": -1.0, "HSE06": -0.89}, "thickness_coupling_kt2_percent": {"r²SCAN+rVV10": 4.3, "r²SCAN": 3.8, "PBEsol": 4.0, "LDA": 4.4, "HSE06": 4.1}, "C33_GPa": {"r²SCAN+rVV10": 308, "r²SCAN": 306, "PBEsol": 293, "LDA": 310, "HSE06": 310}, "C11_GPa": {"r²SCAN+rVV10": 319, "r²SCAN": 317, "PBEsol": 302, "LDA": 320, "HSE06": 324}, "C12_GPa": {"r²SCAN+rVV10": 140, "r²SCAN": 135, "PBEsol": 132, "LDA": 143, "HSE06": 137}, "C13_GPa": {"r²SCAN+rVV10": 116, "r²SCAN": 112, "PBEsol": 110, "LDA": 120, "HSE06": 113}, "C44_GPa": {"r²SCAN+rVV10": 85, "r²SCAN": 85, "PBEsol": 79, "LDA": 83, "HSE06": 88}, "sound_speed_along_c_km_per_s": {"r²SCAN+rVV10": 7.57, "r²SCAN": 7.56, "PBEsol": 7.38, "LDA": 7.51, "HSE06": 7.61}, "gap_eV": {"r²SCAN+rVV10": 2.69, "r²SCAN": 2.68, "PBEsol": 2.23, "LDA": 2.46, "HSE06": 3.49}, "lattice_constants_A": {"r²SCAN+rVV10": [3.235, 5.196], "r²SCAN": [3.242, 5.208], "PBEsol": [3.238, 5.203], "LDA": [3.208, 5.157], "HSE06": [3.242, 5.202]}, "what_explains_them_in_r²SCAN+rVV10": {"c_over_a": 1.606, "mean_u": 0.3804, "least_and_most_buckling_of_a_column_A": [0.57, 0.65], "volume_per_cation_site_A3": 23.55, "density_g_per_cm3": 5.613, "by_element": {"Ga": {"coordination": 4.0, "bond_A": 1.953, "bader_charge_e": 1.65, "born_charge_11_33_e": [2.67, 2.8], "shift_against_N_pm_per_MV_per_cm": 0.25, "shift_against_N_pm_per_percent_of_strain": 0.78}, "Sc": {"coordination": 4.0, "bond_A": 2.065, "bader_charge_e": 1.89, "born_charge_11_33_e": [3.0, 3.25], "shift_against_N_pm_per_MV_per_cm": 0.36, "shift_against_N_pm_per_percent_of_strain": 2.42}, "N": {"coordination": 3.9, "bond_A": 1.967, "bader_charge_e": -1.69, "born_charge_11_33_e": [-2.72, -2.87]}}, "largest_shear_stress_that_the_held_shape_leaves_GPa": 0.3, "effective_polar_frequency_11_33_per_cm": [548, 504], "ions'_part_of_the_permittivity_33": {"linear": 5.94, "between fields of ±1 MV/cm": 5.94}, "with_the_ions_clamped": {"e33_C_per_m2": -0.89, "C33_GPa": 407}, "ions'_part_of_e33_C_per_m2": {"linear": 2.09, "between strains of ±0.5%": 2.09}}}}, "changes": {"from": "GaN with Sc on 16.7% of the cation sites, stress-free", "the wurtzite phase's static permittivity along c": {"r²SCAN+rVV10": 0.0, "r²SCAN": 0.01, "PBEsol": 0.0, "LDA": 0.0, "HSE06": 0.0, "methods_agree_on_the_sign": "too close to tell"}, "the wurtzite phase's e33, in C/m²": {"r²SCAN+rVV10": -0.01, "r²SCAN": -0.01, "PBEsol": -0.01, "LDA": -0.01, "HSE06": -0.01, "methods_agree_on_the_sign": "too close to tell"}, "the wurtzite phase's d33 with its plane clamped, in pm/V": {"r²SCAN+rVV10": 0.02, "r²SCAN": 0.0, "PBEsol": -0.02, "LDA": -0.01, "HSE06": 0.0, "methods_agree_on_the_sign": "too close to tell"}, "the wurtzite phase's thickness coupling kt², in %": {"r²SCAN+rVV10": 0.0, "r²SCAN": 0.0, "PBEsol": 0.0, "LDA": -0.1, "HSE06": -0.1, "methods_agree_on_the_sign": "too close to tell"}, "the wurtzite phase's C33, in GPa": {"r²SCAN+rVV10": -2, "r²SCAN": -3, "PBEsol": -1, "LDA": -2, "HSE06": -2, "methods_agree_on_the_sign": "too close to tell"}}, "r²SCAN+rVV10_structure_of_the_wurtzite_phase": {"cell_A": [[9.705, 0.0, 0.0], [0.0, 11.207, 0.0], [0.0, 0.0, 10.393]], "fractional_positions": {"Ga": "0.9966 0.9993 0.0008; 0.1602 0.2510 0.0028; 0.0005 0.1650 0.2493; 0.1647 0.4200 0.2513; 0.9995 0.9970 0.5003; 0.9998 0.1658 0.7520; 0.1626 0.4159 0.7508; 0.9961 0.4998 0.0005; 0.1619 0.7510 0.0009; 0.0037 0.6677 0.2509; 0.1640 0.9177 0.2521; 0.9998 0.5034 0.5008; 0.1659 0.7504 0.4997; 0.0006 0.6659 0.7505; 0.1613 0.9144 0.7485; 0.3307 0.1675 0.2520; 0.4959 0.4161 0.2542; 0.3334 0.9965 0.5046; 0.5011 0.2522 0.5041; 0.3293 0.1686 0.7485; 0.5015 0.4203 0.7467; 0.5015 0.7485 0.9968; 0.3294 0.6654 0.2531; 0.3317 0.5034 0.5020; 0.4998 0.7468 0.5047; 0.3314 0.6701 0.7487; 0.5031 0.9150 0.7533; 0.6750 0.9962 0.0006; 0.8397 0.2514 0.9984; 0.8386 0.4162 0.2508; 0.8331 0.2529 0.5026; 0.6703 0.1661 0.7533; 0.8341 0.4172 0.7501; 0.6711 0.4989 0.9994; 0.8384 0.7498 0.9987; 0.8417 0.9135 0.2500; 0.6679 0.4995 0.5016; 0.8356 0.7470 0.5028; 0.6685 0.6657 0.7519; 0.8350 0.9155 0.7527", "Sc": "0.1649 0.2496 0.4935; 0.3264 0.9987 0.9902; 0.4999 0.2537 0.9914; 0.3300 0.5052 0.9961; 0.4947 0.9137 0.2455; 0.6704 0.1723 0.2448; 0.6691 0.9998 0.4997; 0.6697 0.6620 0.2458", "N": "0.0016 0.0006 0.1888; 0.1650 0.2524 0.1952; 0.9882 0.1602 0.4368; 0.1657 0.4268 0.4386; 0.9983 0.0005 0.6886; 0.1636 0.2505 0.6921; 0.9999 0.1641 0.9400; 0.1548 0.4133 0.9383; 0.0003 0.5031 0.1892; 0.1672 0.7513 0.1907; 0.0007 0.6671 0.4396; 0.1668 0.9170 0.4415; 0.9990 0.5008 0.6889; 0.1647 0.7497 0.6871; 0.0007 0.6637 0.9385; 0.1507 0.9107 0.9346; 0.3213 0.0057 0.1888; 0.4885 0.2542 0.1903; 0.3435 0.1606 0.4415; 0.4982 0.4189 0.4442; 0.3325 0.9985 0.6964; 0.5005 0.2503 0.6953; 0.3213 0.1734 0.9341; 0.5075 0.4273 0.9319; 0.3313 0.5006 0.1965; 0.4914 0.7405 0.1831; 0.3330 0.6680 0.4421; 0.4933 0.9099 0.4453; 0.3307 0.5012 0.6925; 0.5014 0.7487 0.6931; 0.3303 0.6803 0.9347; 0.5108 0.9138 0.9422; 0.6770 0.9946 0.1904; 0.8479 0.2561 0.1845; 0.6669 0.1771 0.4440; 0.8356 0.4184 0.4402; 0.6682 0.9997 0.6988; 0.8346 0.2508 0.6915; 0.6784 0.1617 0.9427; 0.8340 0.4164 0.9377; 0.6674 0.4856 0.1875; 0.8452 0.7519 0.1854; 0.6673 0.6657 0.4464; 0.8426 0.9083 0.4374; 0.6689 0.5003 0.6892; 0.8344 0.7495 0.6918; 0.6710 0.6660 0.9424; 0.8364 0.9137 0.9396"}}, "run_times": ["one phase's search with PET-MAD, and its r²SCAN+rVV10 relaxations in our DFT code, 2 runs (96 atoms): 132 to 178 s each on 8 vCPUs (AMD EPYC).", "r²SCAN+rVV10 relaxations and responses to fields and strains, for 1 phase, in our DFT code (96 atoms): 128 s on one H200.", "the phases relaxed again in r²SCAN, in our DFT code, with steps from PET-MAD (96 atoms): 65 s on 8 vCPUs (AMD EPYC).", "r²SCAN relaxations and responses to fields and strains, for 1 phase, in our DFT code (96 atoms): 78 s on one H200.", "the phases relaxed again in PBEsol, in our DFT code, with steps from PET-MAD (96 atoms): 56 s on 8 vCPUs (AMD EPYC).", "PBEsol relaxations and responses to fields and strains, for 1 phase, in our DFT code (96 atoms): 61 s on one H200.", "the phases relaxed again in LDA, in our DFT code, with steps from PET-MAD (96 atoms): 50 s on 8 vCPUs (AMD EPYC).", "LDA relaxations and responses to fields and strains, for 1 phase, in our DFT code (96 atoms): 52 s on one H200.", "HSE06 relaxations and responses to fields and strains, for 1 phase, in our DFT code (96 atoms): 199 s on one H200."]}